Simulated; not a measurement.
{"formula": "Ta2NbAl2", "space_group": "P4/mbm", "property": "orbital make-up of the electronic states", "method": {"name": "r²SCAN, with Löwdin's projections of the states", "program": "our DFT code", "known_error": "In our tests on 61 crystals, our DFT code and VASP agreed within 0.05 eV on a centre and 1 point on a share nine times in ten, but another choice of orbitals often changes a share by 10 to 60% of itself, and typically moves a centre by 0.1 eV, or by 0.3 for an early metal's d and 0.7 for a metal's p."}, "notes": ["Our DFT code projects the states on free atoms' orbitals, made orthogonal by Löwdin's method, and our own script averages over energy, so counts and shares are approximate.", "A shell's centre is the mean energy of the middle 80% of its filled states, over all its element's atoms, and its marks are the means around their 10% and 90% points. Its count includes its share of the bonds, so a formally empty shell has one too.", "Energies are from the Fermi level, and states are counted down to −17 eV. A shell may have gaps between its marks, so its centre is a mean and needn't be a level. Weight in a distant band can pull a mark far out, and the centre too.", "Densities of states are of both spins, and are converged to about 5%, except beside narrow peaks and in dips. Those at the Fermi level are averaged over about 0.1 eV, so beside a steep edge they take in its tail.", "The rest of the states lies in shells that aren't named, such as most elements' outer s, or in no orbital, as between the atoms. Most metals' empty p shells aren't projected on, so their neighbours' counts and shares take in part of that weight.", "These states are calculated without spin–orbit coupling, which would split Ta 5d."], "structure": {"cell": {"a": 6.961, "c": 3.488}, "sites": [["Ta", "4g", 0.174, 0.674, 0], ["Nb", "2b", 0, 0, 0.5], ["Al", "4h", 0.3743, 0.8743, 0.5]], "relaxed_in": "r²SCAN", "starting_structure": "a calculated one from the Alexandria database"}, "values": {"filled_shells": {"Ta 5d": {"electrons_per_atom": 4.1, "centre_eV": -1.94, "lower_mark_eV": -4.7, "upper_mark_eV": -0.6}, "Nb 4d": {"electrons_per_atom": 4.2, "centre_eV": -1.75, "lower_mark_eV": -4.2, "upper_mark_eV": -0.5}, "Al 3p": {"electrons_per_atom": 2.3, "centre_eV": -2.9, "lower_mark_eV": -6.3, "upper_mark_eV": -1.2}}, "states_at_the_fermi_level_per_eV_per_atom": 0.31, "mean_states_per_eV_per_atom_in_ranges_from_the_fermi_level": {"−1.5 to 0 eV": 0.95, "−0.3 to 0 eV": 0.38, "0 to 0.3 eV": 0.27, "0 to 1.5 eV": 0.46}, "shares_at_the_fermi_level_percent": {"Ta 5d": 54, "Nb 4d": 31, "Al 3p": 8, "the rest": 7}, "states_at_the_fermi_level_per_eV_per_atom_of_its_element": {"Ta 5d": 0.43, "Nb 4d": 0.48, "Al 3p": 0.062}}, "ground_state": {"method": "r²SCAN", "program": "our DFT code", "energy_above_hull_meV_per_atom": 72, "magnetic_order": "none"}, "notes_on_the_results": {"notes": ["Within 1.5 eV of the Fermi level the density of states, per eV and atom and averaged over about 0.1 eV, is highest (1.91) at −1.30 eV. It stays above half of that from −2.12 to −0.98 eV, which reaches beyond those 1.5 eV. Within 1.5 eV of the Fermi level it is lowest (0.27) at +0.25 eV."]}, "run_times": {"this_property": ["Our DFT code, r²SCAN single point with density of states (10 atoms, 250 k-points, 1,900-point k-mesh for the density of states): 22 s on 16 vCPUs (Intel Xeon)."]}}